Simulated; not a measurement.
{"formula": "Ca3MnO4", "space_group": "C2/m", "property": "lattice thermal conductivity", "of": {"temperature_K": 300}, "method": {"name": "the phonons' Boltzmann equation with three-phonon, four-phonon and isotope scattering but none by spins, and wave-like tunnelling between branches, on forces from r²SCAN+U", "program": "The DFT code, phono3py 4.13 and FourPhonon 1.3, with our own scripts for the force constants", "known_error": "In our test of r²SCAN near 300 K on 7 crystals with such strongly damped phonons, it was typically a factor of 1.4 from the measured value, and mostly too low. None of those was a metal or a magnet, or held hydrogen."}, "notes": ["The crystal is taken as perfectly ordered, and any mixing of its elements on one kind of site, as in a solid solution, would usually lower the conductivity, and greatly if their masses differ widely.", "The conductivity is a mean over directions, for the perfect lattice as it is at 0 K, whether or not that survives to this temperature.", "The force constants were fitted to the forces in 86 randomly displaced supercells, with Born charges found by perturbation theory with PBEsol+U, on the crystal as relaxed in that, with a U of 3.9 eV on Mn.", "The strongest bonds set the cubic forces' share, which says little of a loosely held atom.", "The carriers' medians are weighted by the heat that each mode carries, and that of the free path needn't be the product of the other two. These medians follow whichever modes still carry the heat, so more scattering can raise them.", "Branches are counted from the lowest at each wavevector.", "The phonons' mesh has 1,350 wavevectors, and a listed mode's share of the heat is that of all its equivalent wavevectors together. The modes nearest Γ also stand for the longer waves that the mesh misses, so their shares, and those of the lowest frequencies, depend on the mesh. The four-phonon rates are sampled at random, so the lifetime and share of a mode that is scattered mostly that way can be far off.", "Tunnelling between branches is in the conductivity, and is left out of the shares of the heat and of the medians.", "An element's sites are numbered in the order in which the structure lists them.", "The heat capacity and the diffusivity too are the vibrations' alone.", "Wavevectors q are in the reciprocal axes of the conventional cell.", "The remaining notes are on the crystal's structure and ground state.", "In our tests on oxides of divalent Mn or Ni, the gap in r²SCAN with a U was mostly too narrow, by up to 1.8 eV.", "r²SCAN+U can choose the wrong magnetic order, or give one to a crystal that really has none."], "caution": "Some of these results are doubtful; see the notes after them.", "values": {"conductivity_W_per_m_K": 5.4, "conductivity_by_axis_W_per_m_K": {"a": 5.0, "b": 6.5, "c": 4.7}, "isotopically_pure_conductivity_W_per_m_K": 5.4, "conductivity_in_100_nm_grains_W_per_m_K": 4.1, "conductivity_by_axis_within_one_100_nm_grain_W_per_m_K": {"a": 3.7, "b": 4.8, "c": 3.7}, "frequency_below_which_heat_is_carried_in_100_nm_grains_cm-1": {"50%": 179, "90%": 333}, "percent_of_heat_by_the_lowest_three_branches_in_100_nm_grains": 43, "lattice_thermal_diffusivity_mm2_per_s": 2.0, "isochoric_heat_capacity_MJ_per_m3_K": 2.68, "heat_carriers": {"median_free_path_nm": 11, "median_speed_km_per_s": 3.9, "median_lifetime_ps": 3.0, "percent_of_heat_capacity_that_carries_half_the_heat": 1.0}, "frequency_below_which_heat_is_carried_cm-1": {"50%": 94, "90%": 313}, "percent_of_heat_by_frequency_cm-1": {"0 to 50": 24, "50 to 100": 28, "100 to 150": 6, "150 to 200": 11, "200 to 250": 15, "250 to 300": 4, "300 to 350": 6, "350 to 400": 1, "over 400": 4}, "percent_of_heat_by_branch": {"1": 10, "2": 30, "3": 17, "4": 4, "5": 3, "6": 5, "7 to 24": 31}, "modes_that_carry_the_most_heat": [{"branch": 2, "at": "q = (0, 1/15, 0)", "equivalent_wavevectors": 2, "frequency_cm-1": 30, "speed_km_per_s": 4.5, "lifetime_ps": 110, "percent_of_heat": 5.4}, {"branch": 3, "at": "q = (1/5, 0, 0)", "equivalent_wavevectors": 2, "frequency_cm-1": 47, "speed_km_per_s": 7.6, "lifetime_ps": 33, "percent_of_heat": 4.0}, {"branch": 2, "at": "q = (1/5, 1/15, −1/9)", "equivalent_wavevectors": 4, "frequency_cm-1": 47, "speed_km_per_s": 4.3, "lifetime_ps": 42, "percent_of_heat": 2.8}, {"branch": 2, "at": "q = (1/5, 1/15, 0)", "equivalent_wavevectors": 4, "frequency_cm-1": 41, "speed_km_per_s": 4.4, "lifetime_ps": 30, "percent_of_heat": 2.2}, {"branch": 3, "at": "q = (0, 1/15, 0)", "equivalent_wavevectors": 2, "frequency_cm-1": 51, "speed_km_per_s": 7.4, "lifetime_ps": 14, "percent_of_heat": 1.8}, {"branch": 3, "at": "q = (1/5, 0, −1/9)", "equivalent_wavevectors": 2, "frequency_cm-1": 63, "speed_km_per_s": 7.6, "lifetime_ps": 15, "percent_of_heat": 1.8}, {"branch": 3, "at": "q = (0, 1/15, 1/9)", "equivalent_wavevectors": 4, "frequency_cm-1": 71, "speed_km_per_s": 7.3, "lifetime_ps": 8.0, "percent_of_heat": 1.6}, {"branch": 2, "at": "q = (0, 0, 1/9)", "equivalent_wavevectors": 2, "frequency_cm-1": 29, "speed_km_per_s": 4.4, "lifetime_ps": 29, "percent_of_heat": 1.2}], "heat_capacity_weighted_anharmonic_linewidth_percent_of_frequency": 4.3, "cubic_forces_at_classical_thermal_displacements_percent_of_harmonic": 15, "four_phonon_percent_of_heat_carrying_phonons_scattering": 15, "tunnelling_percent_of_conductivity": 9}, "structure": {"cell": {"a": 11.007, "b": 3.331, "c": 5.77, "beta": 99.89}, "sites": [["Ca", "2a", 0, 0, 0], ["Ca", "4i", 0.2489, 0, 0.7458], ["Mn", "2d", 0, 0.5, 0.5], ["O", "4i", 0.1198, 0, 0.3805], ["O", "4i", 0.3754, 0, 0.131]], "relaxed_in": "r²SCAN+U (U = 1.7 eV on Mn)", "starting_structure": "a calculated one from the Materials Project"}, "ground_state": {"method": "r²SCAN+U", "program": "dft", "energy_above_hull_meV_per_atom": 20, "magnetic_order": "antiferromagnetic"}, "notes_on_the_results": {"notes": ["The forces are those of the antiferromagnetic state that was calculated, at 0 K. Its spins then have less symmetry than the crystal, so the fit averages the force constants over their domains, and misses the harmonic forces by 0.6%. Heat that the spins carry is left out, and so is their scattering of phonons. That scattering would lower the lattice's part, above all where the spins are disordered. In our test at 300 K, MnF₂, MnO and MnTe, and NiO and Fe₂O₃ with a U, came out at 0.7 to 1.4 times their measured conductivities, but Cr₂O₃ at 3.4 times.", "The conductivity would be 18% higher without four-phonon scattering, and 1% lower in the relaxation-time approximation.", "Our own correction for the longest sound waves, which phono3py's mesh samples poorly, gives 11% of the conductivity.", "The grains' walls are taken to scatter every phonon. The conductivity in grains includes 0.51 W/(m K) of tunnelling, which was calculated again with the walls' scattering added to the modes' widths. The values by axis within one grain include tunnelling.", "Tunnelling isn't calculated again for the mean values without four-phonon scattering and with one isotope of each element, but is held at 0.51 W/(m K).", "By the fitted force constants, the lowest optical mode at Γ is 116 cm⁻¹, moving the atoms mostly along b, with 76% of its kinetic energy on Mn and 16% on Ca (14% on Ca2); and the lowest mode of the waves that double the cell, at the zone-boundary point q = (1, 0, 0), is 91 cm⁻¹, moving the atoms mostly along b, with 90% of its kinetic energy on Mn. A mode can be low because its atoms are heavy, so these shares needn't show which atom is held most loosely.", "At 300 K its phonons are strongly damped. Heat then also shifts their frequencies, which is left out, and can change the value by a third or more.", "A separate calculation of its harmonic spectrum, by frozen waves, found no imaginary mode at its own wavevectors."]}, "run_times": {"this_property": ["Drawing of randomly displaced supercells: 3 s on 4 vCPUs (Intel Xeon).", "r²SCAN+U single point, 37 runs (spin-polarised): from 7 s (64 atoms, 4 k-points) to 50 s (80 atoms, 6 k-points) on 16 vCPUs, summing to 14 min.", "r²SCAN+U single point, 45 runs (spin-polarised): from 17 s (48 atoms, 6 k-points) to 93 s (64 atoms, 2×2×2 k-mesh) on 4 vCPUs, summing to 34 min.", "r²SCAN+U single point, 8 runs (80 atoms, spin-polarised): from 4 s (2×2×2 k-mesh) to 4 s (6 k-points) on one H100 GPU, summing to 31 s.", "PBEsol+U single point, 2 runs (16 atoms, spin-polarised): 17 s (48 k-points) and 66 s (200 k-points) on 4 vCPUs.", "PBEsol+U relaxation (16 atoms, 48 k-points, spin-polarised, 5 steps): 46 s on 4 vCPUs (Intel Xeon Platinum 8124M).", "PBEsol+U single point with band energies, 3 runs (16 atoms, 200 k-points, spin-polarised): from 9 s (bands at 30 k-points) to 72 s (bands at 61 k-points) on 16 vCPUs (AMD EPYC), summing to 1.9 min.", "PBEsol+U DFPT permittivity and Born charges with their ground state (16 atoms, 48 k-points, further k-points of its own for the field's response, spin-polarised): 31 s on 16 vCPUs (AMD EPYC).", "phono3py and FourPhonon, phonon Boltzmann transport with three-phonon scattering and randomly sampled four-phonon processes, after a fit of force constants to given forces (8 atoms, 1,350 three-phonon q-points): 5.7 min on 16 vCPUs (AMD EPYC).", "Together these used 8.3 vCPU-hours and 31 s of an H100."]}}